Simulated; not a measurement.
{"formula": "Zn3(PO4)2", "space_group": "C2/c", "property": "dielectric response", "method": {"name": "r²SCAN perturbation theory, at 0 K", "program": "dft", "known_error": "In our tests against measurements, in r²SCAN, electronic permittivities of main-group and closed-shell compounds were typically 4% too high (65 crystals), and static ones under 20 were 4% off (85, mostly measured at room temperature)."}, "notes": ["The indices and the reflectance, at normal incidence, hold well below the gap and above the vibrations, and the polarisability is by Clausius and Mossotti's relation. A single permittivity is a mean over directions, and the single index and the reflectance follow from the mean electronic permittivity. The principal indices are listed lowest first, and the birefringence is their spread.", "Tensors have x along a and y in the plane of a and b, and a Born tensor is that of the atom at its site's listed position, with a row for each direction of the field. An element's sites are numbered in the structure's order.", "The listed frequencies are harmonic, at Γ and transverse, with each degenerate set given once. Stability away from Γ wasn't calculated.", "The remaining notes are on the crystal's structure and ground state.", "The gap in r²SCAN is typically 20 to 30% too narrow, by our tests."], "structure": {"cell": {"a": 8.192, "b": 5.647, "c": 14.971, "beta": 105.07}, "sites": [["Zn", "4e", 0, 0.2479, 0.25], ["Zn", "8f", 0.2323, 0.4456, 0.9323], ["P", "8f", 0.1597, 0.4296, 0.6286], ["O", "8f", 0.0074, 0.4702, 0.3542], ["O", "8f", 0.1191, 0.1942, 0.5779], ["O", "8f", 0.209, 0.0813, 0.2789], ["O", "8f", 0.2173, 0.3931, 0.0629]], "relaxed_in": "r²SCAN", "starting_structure": "a measured one from the Crystallography Open Database"}, "values": {"static_permittivity": 6.44, "electronic_permittivity": 2.72, "ionic_permittivity": 3.73, "refractive_index": 1.65, "principal_refractive_indices": [1.636, 1.648, 1.659], "birefringence": 0.022, "reflectance_below_the_gap": 0.06, "electronic_polarisability_Å3_per_formula_unit": 14.5, "static_permittivity_tensor": [[5.87, 0, -0.39], [0, 5.98, 0], [-0.39, 0, 7.47]], "electronic_permittivity_tensor": [[2.71, 0, 0.01], [0, 2.75, 0], [0.01, 0, 2.68]], "born_charges_e": [{"site": "Zn1", "mean": 2.14, "tensor": [[2.27, 0, -0.08], [0, 2.02, 0], [0.31, 0, 2.12]]}, {"site": "Zn2", "mean": 2.16, "tensor": [[2.07, -0.05, 0.12], [0.14, 2.35, -0.08], [-0.04, -0.2, 2.07]]}, {"site": "P", "mean": 3.5, "tensor": [[3.51, -0.34, -0.07], [0, 3.5, -0.4], [-0.14, -0.21, 3.5]]}, {"site": "O1", "mean": -1.77, "tensor": [[-2.51, 0.53, 0.08], [0.46, -1.34, -0.29], [0.07, -0.41, -1.47]]}, {"site": "O2", "mean": -1.6, "tensor": [[-1.25, 0.37, 0.06], [0.2, -2.28, -0.45], [0.02, -0.43, -1.27]]}, {"site": "O3", "mean": -1.59, "tensor": [[-1.65, 0.3, -0.58], [0.4, -1.19, 0.31], [-0.6, 0.17, -1.95]]}, {"site": "O4", "mean": -1.77, "tensor": [[-1.32, 0.5, 0.44], [0.51, -2.05, -0.57], [0.53, -0.51, -1.93]]}], "infrared_active_frequencies_cm-1": [50, 58, 90, 125, 135, 156, 162, 178, 180, 205, 212, 231, 245, 259, 321, 325, 431, 434, 452, 455, 515, 518, 544, 546, 584, 586, 653, 670, 944, 949, 955, 974, 1039, 1043, 1112, 1157], "permittivity_that_each_adds": [0.08, 0.21, 0.03, 0.53, 0.05, 0.11, 0.06, 0.29, 0.17, 0.41, 0.15, 0.15, 0.15, 0.03, 0.18, 0.15, 0.05, 0.04, 0.07, 0.02, 0.03, 0.01, 0.01, 0.01, 0.06, 0.01, 0.07, 0.03, 0.2, 0.03, 0.03, 0.02, 0.04, 0.13, 0.09, 0.0], "other_optical_frequencies_cm-1": [39, 70, 73, 86, 99, 117, 124, 129, 159, 163, 179, 185, 192, 232, 235, 253, 262, 320, 325, 422, 428, 455, 462, 504, 506, 544, 544, 584, 585, 671, 676, 947, 955, 998, 998, 1044, 1044, 1156, 1176], "highest_polar_longitudinal_frequency_cm-1": 1185}, "ground_state": {"method": "r²SCAN", "program": "dft", "energy_above_hull_meV_per_atom": 0, "magnetic_order": "none"}, "notes_on_the_results": {"notes": ["Of the 3.73 that the ions add to the mean permittivity, 0.53 comes from the vibration at 125 cm⁻¹ (kinetic energy 64% O and 32% Zn) and 0.41 from that at 205 cm⁻¹ (47% Zn and 46% O). The lowest vibration that adds 0.1 or more is at 58 cm⁻¹ (53% Zn, 32% O and 14% P), and adds 0.21. The polar vibrations' mean frequency, weighted by what each adds and taken over inverse squares, is 157 cm⁻¹. That leaves out those under 58 cm⁻¹, which together add only 0.08.", "The lowest optical vibration's kinetic energy is 58% Zn, 29% O and 12% P, and the highest one's 58% O and 41% P.", "The structure's symmetry forbids piezoelectricity."]}, "run_times": {"this_property": ["r²SCAN DFPT Γ-point phonons, permittivity and Born charges with their ground state (26 atoms, 32 k-points, further k-points of its own for the field's response): 62 s on 16 vCPUs (AMD EPYC)."]}}